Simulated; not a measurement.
{"formula": "BeCN2", "space_group": "Cm", "property": "second-order optical susceptibility", "method": {"name": "r²SCAN perturbation theory to third order, for the electrons at low frequency with the ions held, on the structure from r²SCAN+rVV10", "program": "The DFT code, with our own scripts for the figures over directions", "known_error": "In our tests on 17 crystals with gaps over 1.5 eV in r²SCAN, a main entry was typically 15% from the one measured with infrared light and at worst 3 times it, in NaNO₂, and small entries were far rougher."}, "notes": ["The response has local fields but no excitons, and keeps r²SCAN's own gap, which is about 2.9 eV on its k-mesh, though a mesh can miss the band edges.", "d is half of χ⁽²⁾, in Voigt's notation with x along a, y along b and z normal to both. Symmetry, and Kleinman's at low frequency, gives the entries that aren't listed, and all change sign in the inverted crystal.", "A powder's d is Kurtz and Perry's root mean square over orientations, which ignores phase matching. The largest d is a size, without its sign.", "The remaining notes are on the crystal's structure and ground state.", "The gap in r²SCAN+rVV10 is typically 20 to 30% too narrow, by our tests."], "caution": "The crystal's structure or ground state is in some doubt; see the notes after the results.", "values": {"powder_d_pm_per_V": 11.1, "largest_d_with_pump_and_harmonic_polarised_alike_pm_per_V": 18.6, "light_polarised_for_that_d": "at θ = 60° from z and φ = 103° from x", "d_pm_per_V": {"d32": 16.5, "d33": -9.52, "d12": -5.59, "d11": 3.1, "d13": 1.07, "d31": 0.1}, "refractive_indices_for_light_polarised": {"at θ = 75° from z and φ = 0° from x": 1.638, "at θ = 15° from z and φ = 180° from x": 2.127, "along b": 2.247}, "miller_ratio_pm_per_V": 0.379}, "structure": {"cell": {"a": 6.622, "b": 2.461, "c": 4.56, "beta": 107.24}, "sites": [["Be", "2a", 0, 0, 0], ["C", "2a", 0.4977, 0, 0.4811], ["N", "2a", 0.0003, 0, 0.6427], ["N", "2a", 0.494, 0, 0.1969]], "relaxed_in": "r²SCAN+rVV10", "starting_structure": "a calculated one from the Alexandria database"}, "ground_state": {"method": "r²SCAN+rVV10", "program": "dft", "energy_above_hull_meV_per_atom": 117, "magnetic_order": "none"}, "notes_on_the_results": {"notes": ["Miller's ratio is the powder's d over the cube of the mean linear susceptibility. The run bounds its own numerical error at 0.02 pm/V in an entry of d.", "The remaining notes are on the crystal's structure and ground state.", "The crystal lies 117 meV per atom above another structure of this formula, one from our own calculations in space group Cmc2_1."]}, "run_times": {"this_property": ["r²SCAN DFPT Raman tensors and χ⁽²⁾ with their ground state (4 atoms, 196 k-points, 1,008-point k-mesh for the density and further k-points of its own for the field's response): 21 s on 16 vCPUs (Intel Xeon)."]}}